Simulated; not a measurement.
{"formula": "GeS", "space_group": "Pnma", "property": "the gap, split-off energies, and Rashba and valley splittings of an insulator", "method": {"name": "a study of the band edges with spin–orbit coupling, starting from the crystal as relaxed in r²SCAN+rVV10", "program": "dft", "settings": {"functional": "r2SCAN"}, "run_in": "r²SCAN with spin–orbit coupling", "as_run": ["The DFT code calculated the crystal again in r²SCAN with spin–orbit coupling, self-consistently and with no atom moved."], "in_general": "The DFT code finds the band edges self-consistently with spin–orbit coupling, on the ground state's structure. A Rashba or other linear coefficient is half the slope at which the spins' branches part, from where time reversal joins them. In r²SCAN, split-off energies lie typically 5% under the measurements in Carrier and Wei (arXiv:cond-mat/0403409). One giant Rashba splitting matches Sakano's photoemission (arXiv:1205.3005). The gaps are too narrow. The DFT code gives the levels and spins. Our own scripts take their differences and slopes, and take the crystal field out of a split-off energy by Hopfield's model."}, "notes": ["The DFT code calculated the crystal again in r²SCAN with spin–orbit coupling, self-consistently and with no atom moved.", "The crystal has an inversion, which with time reversal keeps every level twofold, so no band's spins are split."], "structure": {"cell": {"a": 10.574, "b": 3.604, "c": 4.424}, "sites": [["Ge", "4c", 0.1244, 0.25, 0.1302], ["S", "4c", 0.3476, 0.25, 0.9902]], "relaxed_in": "r²SCAN+rVV10", "starting_structure": "a measured one from the Crystallography Open Database"}, "values": {"band_gap_with_spin–orbit_coupling_in_r²SCAN_in_eV": 1.31, "split-off_energy_of_the_valence_edge_in_r²SCAN_in_eV": null, "spin_splitting_at_the_valence_edge_in_r²SCAN_in_meV": 0, "linear_coefficient_of_the_valence_edge's_spin_splitting_in_r²SCAN_in_eV_Å": 0, "share_of_Rashba's_pattern_in_the_valence_edge's_spins_in_r²SCAN_in_%": 0, "share_of_the_valence_edge's_spins_on_one_axis_in_r²SCAN_in_%": null, "overall_share_of_the_valence_edge's_spins_on_one_axis_in_r²SCAN_in_%": null, "split-off_energy_of_the_conduction_edge_in_r²SCAN_in_eV": null, "spin_splitting_at_the_conduction_edge_in_r²SCAN_in_meV": 0, "linear_coefficient_of_the_conduction_edge's_spin_splitting_in_r²SCAN_in_eV_Å": 0, "share_of_Rashba's_pattern_in_the_conduction_edge's_spins_in_r²SCAN_in_%": 0, "share_of_the_conduction_edge's_spins_on_one_axis_in_r²SCAN_in_%": null, "overall_share_of_the_conduction_edge's_spins_on_one_axis_in_r²SCAN_in_%": null, "valley_splitting_of_the_valence_edge_in_r²SCAN_in_meV": 0}, "notes_on_the_results": {"notes": ["Band gap with the coupling: 1.31 eV, direct, at Γ, against 1.31 eV without it.", "Without the coupling, neither edge is a threefold level that lies clear of the other bands, so no split-off energy is given."]}, "run_times": {"this_calculation": ["r²SCAN single point, 2 runs (8 atoms): 4 s (60 k-points) and 7 s (240 k-points) on 4 vCPUs (Intel Xeon).", "r²SCAN single point with band energies, 2 runs (8 atoms, 60 k-points): 5 s (bands at 14 k-points) and 9 s (bands at 100 k-points) on 4 vCPUs (Intel Xeon).", "r²SCAN+SOC single point with band energies (8 atoms, 60 k-points, with a search for the band edges over many further k-points): 1.8 min on 16 vCPUs (Intel Xeon).", "Together these used 30 vCPU-minutes."]}}